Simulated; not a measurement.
{"about": "The threshold displacement energy is the least kinetic energy that one atom of a crystal has to be given for a defect to be left behind. It decides which ions and electrons damage the crystal in plasma etching, ion implantation and electron microscopy, and it depends strongly on the direction of the kick.", "case": "S, bonded to 3 W, in WS2 (2H structure), kicked in one direction (about 3° off the line of one of its bonds, away from that neighbour, 98° from pointing at a bonded neighbour)", "series": ["Displacing S, bonded to 3 W, in WS2 (2H structure), as the kick's direction (indexed in hexagonal axes) changes", "Displacing an atom X, bonded to 3 A, in crystals AX2 of the 2H structure, with the kick's direction fixed (about 3° off the line of one of its bonds, away from that neighbour, 98° from pointing at a bonded neighbour), as the crystal changes"], "method": "Born–Oppenheimer molecular dynamics in r²SCAN, in VASP (plane waves to 300 eV, the PAW files W_sv, S, the Γ point alone, no spin, and Gaussian smearing of 0.1 eV), in a cell of 150 atoms at the lattice constants of r²SCAN+rVV10. One atom of the relaxed crystal is given the kick, and our own velocity Verlet integrator moves the atoms on VASP's forces. Friction on the half of the atoms that lie farthest from the kick stands in for the rest of the crystal. A trajectory ends once every atom is back on a site of its own element, though not necessarily its first one, or once the damage has stopped changing. What is left is then relaxed, and counts as damage if an atom is still out of place and the cell lies over 0.5 eV above the perfect one. The kick is raised in strides of 20%, or more while no atom gets far, and the first stride that leaves damage is halved. Where an atom first went over 1.8 bonds and came back, at under two thirds of the threshold, the kicks 9.5% on either side are tried too. This is the bulk crystal, in which the next layer stops an atom that would leave a monolayer.", "limits": "The nuclei are classical and start at rest, with no thermal or zero-point motion, which would blur the threshold. The electrons stay in their lowest state without spin, so excited states and doping play no part. The cell as a whole is neutral, though a vacancy and an interstitial in it can take opposite charges. Damage counts as lasting if it's still there at the end, however small the barrier to its healing, so much of it may not survive at room temperature. A stronger kick doesn't always leave more damage, and a narrow window of damage can be missed between the kicks that were tried, or below them.", "tests_of_the_method": "The cell's size, the friction and the rules for ending a trajectory were tested without DFT, on 180 thresholds in eight classical models of Si, diamond, SiC, GaN, CdTe, quartz and MgO, against longer runs in cells of about 4,000 atoms with no friction, and with the damage relaxed in both. Of the thresholds for any damage, 60% were the same and 86% within 20%, but 8% differed by over a factor of 1.5, and those for a vacancy and an interstitial did about as well. In the same models a search in steps of 9.5% found a lower window of damage in a tenth of the cases, a median 30% lower. The PAW files' errors at short range are from two free atoms' energy in r²SCAN, in VASP at 400 eV, less that with all electrons, in PySCF. Of 24 relaxed vacancy–interstitial pairs that were drawn at random (in Al2O3, AlN, GaAs, Ge, MgO, Si3N4, SiC, SiGe, SiO2), and run for 0.5 ps at about 250 K, 24 lasted. ", "lab_check": "In crystals of this sort these thresholds haven't been checked against measurements. In oxides, the same method's least thresholds for O came out 60% and 72% under two measured ones.", "crystal_in_r²SCAN": {"name": "WS2 (2H structure)", "axes_in_which_directions_are_indexed_Å": {"a": [3.173, 0.0, 0.0], "b": [-1.587, 2.748, 0.0], "c": [0.0, 0.0, 12.453]}, "volume_per_atom_Å³": 18.1, "masses_Da": {"W": 183.84, "S": 32.06}, "shortest_distance_between_the_supercell's_images_Å": 15.0, "the_struck_atom's_bonds_Å": {"W": [2.41, 2.41, 2.41]}, "note": "The cell, and so its axes and volume, are r²SCAN+rVV10's.", "the_struck_atom's_Bader_charge": -0.68, "mean_Bader_charges": {"W": 1.37, "S": -0.68}}, "direction": {"name": "about 3° off the line of one of its bonds, away from that neighbour, 98° from pointing at a bonded neighbour", "unit_vector": [0.648, 0.342, -0.68], "atoms_near_its_line": [{"element": "S", "ahead_Å": 2.74, "aside_Å": 2.34}, {"element": "S", "ahead_Å": 2.83, "aside_Å": 2.23}, {"element": "S", "ahead_Å": 4.8, "aside_Å": 0.26}]}, "threshold_displacement_energy_in_r²SCAN": {"for_any_lasting_damage": {"eV": 9.52, "between_eV": [9.09, 9.95]}, "for_a_vacancy_and_an_interstitial": {"eV": 9.52, "between_eV": [9.09, 9.95]}, "about": "Each is the middle of the two kicks that it lies between. The second needs an empty site: one that is left over when as many sites as possible are each given an atom of their own, within 0.8 of their shortest bond, or 0.65 for an atom of another element that has a nearer site. The second is usually sought up to three times the first, or 153 eV. The first also counts switched bonds and swapped atoms, if they cost over 0.5 eV. Either counts damage among any of the crystal's elements, and not only the struck one."}, "kicks_tried_in_r²SCAN": [{"kick_eV": 6.91, "outcome": "no damage: the crystal healed", "farthest_move_of_the_struck_atom_Å": 1.72, "most_kinetic_energy_of_another_atom_eV": 1.2, "fs": 261, "steps": 83, "drift_in_energy_as_percent_of_the_kick": 0.2}, {"kick_eV": 8.29, "outcome": "no damage: the crystal healed", "farthest_move_of_the_struck_atom_Å": 2.26, "most_kinetic_energy_of_another_atom_eV": 1.8, "fs": 262, "steps": 78, "drift_in_energy_as_percent_of_the_kick": 0.2}, {"kick_eV": 9.09, "outcome": "no damage: the crystal healed", "farthest_move_of_the_struck_atom_Å": 2.56, "most_kinetic_energy_of_another_atom_eV": 2.1, "fs": 270, "steps": 83, "drift_in_energy_as_percent_of_the_kick": 0.2}, {"kick_eV": 9.95, "outcome": "damage (empty sites: 1 S; atoms between sites or sharing one: 1 S)", "farthest_move_of_the_struck_atom_Å": 4.72, "most_kinetic_energy_of_another_atom_eV": 0.4, "stored_energy_eV": 6.53, "fs": 682, "steps": 142, "drift_in_energy_as_percent_of_the_kick": 1.3}], "course_of_the_weakest_damaging_kick_in_r²SCAN": {"kick_eV": 9.95, "columns": ["fs", "the struck atom's distance from its site, Å", "its kinetic energy, eV", "the cell's potential energy, eV"], "rows": [[4.23, 0.32, 9.37, 0.59], [5.73, 0.44, 8.98, 0.97], [8.83, 0.66, 8.05, 1.9], [12.12, 0.88, 6.99, 2.94], [17.55, 1.21, 5.34, 4.54], [26.18, 1.65, 3.37, 6.42], [40.23, 2.19, 1.94, 7.81], [60.65, 2.72, 0.47, 9.08], [87.19, 3.02, 0.45, 8.78], [134.95, 3.62, 0.76, 7.77], [198.59, 4.67, 0.19, 8.07], [294.13, 4.54, 0.02, 8.61], [442.77, 4.25, 0.17, 7.76], [665.71, 4.25, 0.04, 7.57]], "highest_potential_energy": {"eV": 9.27, "as_percent_of_the_kick": 93, "fs": 71.3, "the_struck_atom's_distance_from_its_site_Å": 2.85}, "most_kinetic_energy_of_another_atom": {"element": "S", "eV": 0.37, "fs": 150.8}, "closest_approaches_Å": {"S–S": 1.78, "S–W": 2.17, "W–W": 2.96}, "error_of_the_PAW_files_for_two_free_atoms_that_close_as_percent_of_the_kick": {"S–S": -1.1, "S–W": 0.2}}, "what_it_leaves_in_r²SCAN": {"kick_eV": 9.95, "the_struck_atom_ends": "between sites, 4.2 Å from its start", "empty_sites": [{"element": "S", "from_the_struck_atom's_site_Å": 0.0}], "atoms_out_of_place": 1, "those_atoms": [{"atom": "the struck S (number 2)", "moved_Å": 4.17, "nearest_site": "S", "from_that_site_Å": 1.37, "from_the_nearest_empty_site_or_its_periodic_image_Å": 4.17, "neighbours_Å": [["S", 1.86], ["S", 2.61]]}], "atoms_that_took_a_like_atom's_site": 0, "stored_energy_eV": 6.53, "stored_as_percent_of_the_kick": 66}, "energies_by_method": {"about": "Single points in VASP, without spin, on the r²SCAN structures from the kick of 9.95 eV, each less the perfect cell's energy in the same method. They show how far the methods agree on the energies behind the threshold, and aren't thresholds themselves.", "potential_energy_of_its_highest_frame": {"r²SCAN": {"eV": 9.27}, "PBEsol": {"eV": 8.48, "percent_over_r²SCAN": -8.5}, "RPBE": {"eV": 8.73, "percent_over_r²SCAN": -5.8}, "HSE06": {"eV": 9.51, "percent_over_r²SCAN": 2.6}, "with_other_settings": {"r²SCAN on four k-points": {"eV": 9.24, "percent_over_r²SCAN": -0.2}, "r²SCAN at 500 eV, with the PAW files W_sv_GW, S_h": {"eV": 9.32, "percent_over_r²SCAN": 0.5}}, "the_methods_agree_on_its_sign": true}, "energy_stored_in_the_relaxed_damage": {"r²SCAN": {"eV": 6.53}, "PBEsol": {"eV": 6.07, "percent_over_r²SCAN": -6.9}, "RPBE": {"eV": 6.39, "percent_over_r²SCAN": -2.1}, "HSE06": {"eV": 6.59, "percent_over_r²SCAN": 1.0}, "with_other_settings": {"r²SCAN on four k-points": {"eV": 6.53, "percent_over_r²SCAN": 0.0}, "r²SCAN at 500 eV, with the PAW files W_sv_GW, S_h": {"eV": 6.53, "percent_over_r²SCAN": 0.1}}, "the_methods_agree_on_its_sign": true}, "spin": "In r²SCAN, a start from parallel moments on the atoms around the damage finds no lower state with spin."}, "projectiles_from_r²SCAN's_threshold_for_any_damage": {"about": "The least energy with which each could hand a free atom of this element 9.52 eV, in one head-on collision. These aren't a real ion's thresholds: it loses energy on its way in and pushes on several atoms at once, but in a compound can hand on more by way of another element's atom.", "ions_eV": {"H": 80.5, "He": 24.1, "B": 12.6, "F": 10.2, "Ar": 9.64, "As": 11.3, "Xe": 15.1}, "electron_keV": 124.0}, "repeats": [{"method": "r²SCAN as above, in steps of 9.5% down to half the threshold, to see whether the search had passed over a window of damage", "kicks_that_left_no_damage_eV": [4.8, 5.26, 5.76, 6.31, 6.91, 7.57, 8.29, 9.09], "kicks_that_left_damage_eV": []}], "structures": {"about": "Lengths are in Å, positions are Cartesian, and atoms are counted from 0.", "primitive_cell": {"symbols": ["W", "W", "S", "S", "S", "S"], "cell": [[3.1731, 0.0, 0.0], [-1.5865, 2.748, 0.0], [0.0, 0.0, 12.4532]], "positions": [[0.0, 1.832, 3.1133], [1.5865, 0.916, 9.3399], [0.0, 1.832, 7.7764], [1.5865, 0.916, 4.6768], [1.5865, 0.916, 1.5498], [0.0, 1.832, 10.9034]]}, "struck_atom_of_the_primitive_cell": 2, "supercell_in_primitive_vectors": [[3, 2, -1], [2, 3, 1], [5, 0, 0]], "struck_atom_of_the_supercell": {"number": 2, "starts_at": [0.0, 1.832, 7.779]}, "supercell_after_the_kick_of_9.95_eV": {"symbols": ["W", "W", "S", "S", "S", "S", "W", "W", "S", "S", "S", "S", "W", "W", "S", "S", "S", "S", "W", "W", "S", "S", "S", "S", "W", "W", "S", "S", "S", "S", "W", "W", "S", "S", "S", "S", "W", "W", "S", "S", "S", "S", "W", "W", "S", "S", "S", "S", "W", "W", "S", "S", "S", "S", "W", "W", "S", "S", "S", "S", "W", "W", "S", "S", "S", "S", "W", "W", "S", "S", "S", "S", "W", "W", "S", "S", "S", "S", "W", "W", "S", "S", "S", "S", "W", "W", "S", "S", "S", "S", "W", "W", "S", "S", "S", "S", "W", "W", "S", "S", "S", "S", "W", "W", "S", "S", "S", "S", "W", "W", "S", "S", "S", "S", "W", "W", "S", "S", "S", "S", "W", "W", "S", "S", "S", "S", "W", "W", "S", "S", "S", "S", "W", "W", "S", "S", "S", "S", "W", "W", "S", "S", "S", "S", "W", "W", "S", "S", "S", "S"], "cell": [[6.3462, 5.4959, -12.4532], [1.5865, 8.2439, 12.4532], [15.8654, 0.0, 0.0]], "positions": [[0.0, 1.83, 3.01], [1.51, 0.93, 9.52], [3.29, 3.72, 6.04], [1.63, 0.96, 4.54], [1.52, 0.85, 1.41], [-0.03, 1.81, 11.09], [3.17, 1.76, 2.87], [4.75, 0.9, 9.45], [3.07, 1.81, 7.99], [4.72, 0.96, 4.54], [4.82, 0.85, 1.41], [3.16, 1.78, 11.06], [1.52, 4.62, 2.87], [3.14, 3.64, 9.53], [1.52, 4.5, 7.99], [3.18, 3.67, 4.18], [3.17, 3.66, 1.33], [1.54, 4.59, 11.06], [6.35, 1.83, 3.01], [7.93, 0.91, 9.37], [6.3, 1.85, 7.86], [7.9, 0.94, 4.63], [7.98, 0.89, 1.52], [6.37, 1.79, 10.99], [4.83, 4.62, 2.85], [6.36, 3.65, 9.47], [4.78, 4.59, 8.01], [6.29, 3.68, 4.53], [6.44, 3.64, 1.4], [4.78, 4.59, 11.05], [3.17, 7.33, 3.01], [4.76, 6.43, 9.47], [3.17, 7.27, 7.86], [4.75, 6.35, 4.53], [4.78, 6.5, 1.41], [3.15, 7.36, 10.98], [9.53, 1.83, 3.1], [11.12, 0.91, 9.34], [9.52, 1.84, 7.8], [11.11, 0.93, 4.67], [11.11, 0.9, 1.55], [9.54, 1.82, 10.91], [7.94, 4.57, 3.05], [9.53, 3.66, 9.37], [7.91, 4.57, 7.85], [9.5, 3.67, 4.65], [9.55, 3.65, 1.53], [7.98, 4.59, 10.97], [6.34, 7.34, 3.05], [7.94, 6.41, 9.39], [6.32, 7.31, 7.84], [7.91, 6.4, 4.63], [7.96, 6.43, 1.52], [6.38, 7.36, 10.96], [4.76, 10.08, 3.11], [6.35, 9.17, 9.37], [4.76, 10.07, 7.79], [6.34, 9.14, 4.66], [6.35, 9.19, 1.54], [4.76, 10.09, 10.91], [12.69, 1.83, 3.1], [14.35, 0.95, 9.44], [12.79, 1.83, 7.83], [14.32, 0.94, 4.63], [14.24, 0.89, 1.52], [12.69, 1.81, 10.94], [11.11, 4.58, 3.11], [12.72, 3.64, 9.39], [11.13, 4.56, 7.81], [12.72, 3.67, 4.65], [12.67, 3.66, 1.53], [11.11, 4.58, 10.93], [9.52, 7.33, 3.11], [11.11, 6.4, 9.35], [9.51, 7.32, 7.8], [11.11, 6.41, 4.67], [11.11, 6.41, 1.55], [9.54, 7.34, 10.92], [7.93, 10.08, 3.11], [9.52, 9.16, 9.35], [7.93, 10.1, 7.81], [9.52, 9.16, 4.67], [9.52, 9.16, 1.56], [7.94, 10.08, 10.92], [6.34, 12.82, 3.1], [7.93, 11.93, 9.39], [6.4, 12.9, 7.83], [7.95, 11.93, 4.66], [7.91, 11.89, 1.54], [6.33, 12.83, 10.94], [14.27, 4.57, 3.05], [15.85, 3.59, 9.53], [14.34, 4.49, 7.87], [15.92, 3.68, 4.54], [15.78, 3.64, 1.4], [14.26, 4.59, 10.99], [12.69, 7.33, 3.11], [14.28, 6.39, 9.38], [12.71, 7.3, 7.79], [14.3, 6.4, 4.63], [14.25, 6.43, 1.51], [12.69, 7.33, 10.91], [11.1, 10.07, 3.11], [12.69, 9.15, 9.34], [11.09, 10.1, 7.79], [12.69, 9.16, 4.67], [12.69, 9.16, 1.55], [11.11, 10.07, 10.91], [9.51, 12.82, 3.05], [11.1, 11.92, 9.37], [9.48, 12.92, 7.86], [11.11, 11.94, 4.63], [11.11, 11.88, 1.52], [9.52, 12.8, 10.98], [15.87, 7.34, 3.05], [17.43, 6.4, 9.44], [15.88, 7.29, 7.82], [17.47, 6.36, 4.54], [17.43, 6.5, 1.41], [15.83, 7.35, 10.94], [14.28, 10.07, 3.11], [15.86, 9.15, 9.35], [14.28, 10.07, 7.78], [15.87, 9.14, 4.65], [15.86, 9.19, 1.53], [14.27, 10.07, 10.9], [12.7, 12.82, 3.05], [14.27, 11.9, 9.35], [12.67, 12.86, 7.82], [14.26, 11.92, 4.65], [14.3, 11.89, 1.53], [12.7, 12.78, 10.94], [17.45, 10.08, 3.1], [19.04, 9.16, 9.36], [17.46, 10.06, 7.78], [19.04, 9.12, 4.63], [19.04, 9.21, 1.52], [17.44, 10.09, 10.9], [15.87, 12.82, 3.1], [17.45, 11.91, 9.33], [15.85, 12.84, 7.79], [17.44, 11.91, 4.68], [17.46, 11.91, 1.55], [15.87, 12.81, 10.9], [19.04, 12.83, 3.12], [20.63, 11.92, 9.34], [19.05, 12.83, 7.77], [20.63, 11.91, 4.68], [20.62, 11.91, 1.56], [19.04, 12.82, 10.89]]}}, "run_times": ["r²SCAN+rVV10 relaxation of the crystal's own cell in VASP (6 atoms): 355 s on 16 vCPUs (AMD EPYC).", "r²SCAN relaxation in VASP (150 atoms): 372 s on 32 vCPUs (AMD EPYC).", "a leg of a r²SCAN trajectory in VASP, 10 runs (150 atoms): 488 to 7,328 s each on 32 vCPUs (AMD EPYC, Intel Xeon).", "r²SCAN relaxation after a trajectory, in VASP (150 atoms): 580 s on 32 vCPUs (Intel Xeon).", "single points in VASP (r²SCAN, PBEsol, RPBE), 3 runs (150 atoms): 189 to 275 s each on 32 vCPUs (AMD EPYC).", "single point in VASP (r²SCAN), 7 runs (150 atoms): 300 to 930 s each on 32 vCPUs (AMD EPYC, Intel Xeon).", "single points in VASP (r²SCAN, HSE06), 3 runs (150 atoms): 2,854 to 3,512 s each on 32 vCPUs (AMD EPYC, Intel Xeon).", "r²SCAN single point in VASP, with Bader's charges by critic2 (150 atoms): 208 s on 32 vCPUs (Intel Xeon)."]}